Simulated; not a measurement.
{"formula": "Na2S2", "space_group": "P6_3/mmc", "property": "relaxed structure and ground state", "method": {"name": "r²SCAN+rVV10", "program": "dft", "in_general": "The crystal is relaxed with density functional theory in a plane-wave PAW code, using r²SCAN+rVV10, with spin. That is r²SCAN, a meta-GGA functional, with the nonlocal rVV10 term for dispersion forces. DFT starts from a learned potential's guess (PET-MAD or PET-OMat) where that lies near the starting structure, and from the starting structure too where the guess goes far. A few collinear magnetic orders are tried wherever a moment survives, and the relaxation keeps the starting symmetry unless such an order lowers it. All this is at 0 K, for perfectly ordered crystals, without zero-point energy, spin–orbit coupling or a Hubbard U.", "caveats": ["This is β-Na₂S₂, one of its two hexagonal forms."]}, "notes": ["Its formula, as written here, counts as 2 formula units."], "values": {"volume_Å3_per_atom": 21.53, "density_g_per_cm3": 2.12, "formation_energy_eV_per_atom": -1.01, "cohesive_energy_eV_per_atom": 3.12, "band_gap_eV": 1.58, "least_direct_gap_eV": 1.58, "magnetic_order": "none"}, "structure": {"cell": {"a": 4.433, "c": 10.121}, "sites": [["Na", "2a", 0, 0, 0], ["Na", "2c", "1/3", "2/3", 0.25], ["S", "4f", "1/3", "2/3", 0.6432]], "relaxed_in": "r²SCAN+rVV10", "starting_structure": "a calculated one from the Materials Project", "before_relaxation": {"space_group": "P6_3/mmc", "cell": {"a": 4.452, "c": 10.176}, "sites": [["Na", "2a", 0, 0, 0], ["Na", "2c", "1/3", "2/3", 0.25], ["S", "4f", "1/3", "2/3", 0.6442]]}}, "notes_on_the_results": {"notes": ["Relaxed Na₂S₂ (its formula unit is taken as NaS): space group P6_3/mmc, 8 atoms in the primitive cell, 21.53 Å³ per atom, 2.12 g/cm³", "Neighbours: Na1 has 6 S at 2.94 Å [NaS₆ octahedron, angles 82 to 98°]. Na2 has 6 S at 2.78 Å. S has 1 S at 2.16 Å and 6 Na (3 at 2.78 and 3 at 2.94 Å). The shortest Na–Na distance is 3.60 Å.", "Formation energy: −1.010 eV per atom, from bcc Na (space group Im-3m) and orthorhombic S₈ (space group Fddd).", "Cohesive energy: 3.12 eV per atom, from free atoms. The elements' own are Na 1.13, S 3.08. The calculated values leave out spin–orbit coupling.", "Magnetism: no moments survive from a start with parallel spins.", "Band gap (r²SCAN+rVV10): 1.58 eV, direct, at Γ."]}, "run_times": {"this_calculation": ["r²SCAN+rVV10 single point, 2 runs (8 atoms): 4 s (75 k-points, spin-polarised) and 4 s (324 k-points) on 4 vCPUs (AMD EPYC).", "r²SCAN+rVV10 relaxation (8 atoms, 75 k-points, 5 steps): 4 s on 4 vCPUs (AMD EPYC).", "r²SCAN+rVV10 single point with band energies, 2 runs (8 atoms, 75 k-points): 3 s (bands at 3 k-points) and 4 s (bands at 48 k-points) on 4 vCPUs (AMD EPYC).", "Together these used 76 vCPU-seconds."]}}